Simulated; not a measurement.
{"series": "recombinative desorption, as the reaction changes (crystal: Ge; face: (001)-2×1; cover of the other sites: H; site: neighbouring atoms of two dimers in one row; a guest atom: with one Sn atom as the first atom's partner in its dimer)", "what_changes": "the reaction", "about": "These values are gathered from the members' own records, and the series may have further members that aren't given here. A pair of members is compared in the methods that have both. The methods disagree on it if two put it in opposite orders, each by more than any stated margin, and it's otherwise too close to tell if one is within that margin. Signs are counted likewise. A percentage is null where the mean size is within the margin. Agreement between methods doesn't show that they're right.", "quantities": [{"quantity": "the largest rise on the whole way from the reactants to the products, any desorption included, in eV", "methods_and_checks": ["Plane-wave PAW DFT on slabs in the DFT code, with no zero-point terms. A learned potential proposed the structures, r²SCAN+rVV10 converged them, and any other method is a single point on those. This sort of step missed our check against measurements. Against 6 measured barriers to the desorption of H₂ from Si, Ge and diamond, and of HCl and HBr from Ge, with zero-point terms added and the lowest of our mechanisms for each, r²SCAN+rVV10 was off by 0.33 eV on average (15% of their mean size), and too high in 4. On the same structures the error was 0.34 eV (15%) in HSE06-D3(BJ), 0.43 eV (19%) in rev-vdW-DF2, 0.49 eV (21%) in RPBE. Of 8 differences over 0.3 eV between those cases, r²SCAN+rVV10 had the right sign in 8, and was off by 0.63 eV (39%) on average. Most of the references rest on desorption peaks with an assumed prefactor, and are uncertain by about 15%. The largest misses, on diamond, are each for one mechanism. RPBE has no dispersion term, so can put a state that dispersion binds, as it does a large adsorbed molecule, far too high. The methods' agreement is therefore also counted without it."], "members": [{"member": "Cl* + H* → HCl(g), at neighbouring atoms of two dimers in one row (Ge–Cl and Ge–H)", "note": "No saddle was found.", "r²SCAN+rVV10": 2.29, "HSE06-D3(BJ)": 2.28, "rev-vdW-DF2": 1.85, "RPBE": 1.58}, {"member": "H* + H* → H₂(g), at neighbouring atoms of two dimers in one row (Ge–H and Ge–H)", "r²SCAN+rVV10": 1.67, "HSE06-D3(BJ)": 1.75, "rev-vdW-DF2": 1.36, "RPBE": 1.42}], "agreement": {"margin": 0.03, "all methods but RPBE": {"on_each_member's_sign": {"agree": 2, "disagree": 0}, "on_each_pair's_order": {"agree": 1, "disagree": 0}}, "all methods": {"on_each_member's_sign": {"agree": 2, "disagree": 0}, "on_each_pair's_order": {"agree": 1, "disagree": 0}}, "HSE06-D3(BJ) against r²SCAN+rVV10": {"on_each_member's_sign": {"agree": 2, "disagree": 0}, "on_each_pair's_order": {"agree": 1, "disagree": 0}, "mean_difference": 0.035, "mean_absolute_difference_as_percent_of_the_mean_size": 2.3, "mean_absolute_difference_in_changes_between_members_as_percent_of_their_mean_size": 14.5}, "rev-vdW-DF2 against r²SCAN+rVV10": {"on_each_member's_sign": {"agree": 2, "disagree": 0}, "on_each_pair's_order": {"agree": 1, "disagree": 0}, "mean_difference": -0.375, "mean_absolute_difference_as_percent_of_the_mean_size": 18.9, "mean_absolute_difference_in_changes_between_members_as_percent_of_their_mean_size": 21.0}, "RPBE against r²SCAN+rVV10": {"on_each_member's_sign": {"agree": 2, "disagree": 0}, "on_each_pair's_order": {"agree": 1, "disagree": 0}, "mean_difference": -0.48, "mean_absolute_difference_as_percent_of_the_mean_size": 24.2, "mean_absolute_difference_in_changes_between_members_as_percent_of_their_mean_size": 74.2}}}, {"quantity": "the reaction energy, in eV", "methods_and_checks": ["Plane-wave PAW DFT on slabs in the DFT code, with no zero-point terms. A learned potential proposed the structures, r²SCAN+rVV10 converged them, and any other method is a single point on those. This sort of step missed our check against measurements. Against 6 measured barriers to the desorption of H₂ from Si, Ge and diamond, and of HCl and HBr from Ge, with zero-point terms added and the lowest of our mechanisms for each, r²SCAN+rVV10 was off by 0.33 eV on average (15% of their mean size), and too high in 4. On the same structures the error was 0.34 eV (15%) in HSE06-D3(BJ), 0.43 eV (19%) in rev-vdW-DF2, 0.49 eV (21%) in RPBE. Of 8 differences over 0.3 eV between those cases, r²SCAN+rVV10 had the right sign in 8, and was off by 0.63 eV (39%) on average. Most of the references rest on desorption peaks with an assumed prefactor, and are uncertain by about 15%. The largest misses, on diamond, are each for one mechanism. RPBE has no dispersion term, so can put a state that dispersion binds, as it does a large adsorbed molecule, far too high. The methods' agreement is therefore also counted without it."], "members": [{"member": "Cl* + H* → HCl(g), at neighbouring atoms of two dimers in one row (Ge–Cl and Ge–H)", "r²SCAN+rVV10": 2.29, "HSE06-D3(BJ)": 2.28, "rev-vdW-DF2": 1.85, "RPBE": 1.58}, {"member": "H* + H* → H₂(g), at neighbouring atoms of two dimers in one row (Ge–H and Ge–H)", "r²SCAN+rVV10": 1.59, "HSE06-D3(BJ)": 1.61, "rev-vdW-DF2": 1.12, "RPBE": 1.01}], "agreement": {"margin": 0.03, "all methods but RPBE": {"on_each_member's_sign": {"agree": 2, "disagree": 0}, "on_each_pair's_order": {"agree": 1, "disagree": 0}}, "all methods": {"on_each_member's_sign": {"agree": 2, "disagree": 0}, "on_each_pair's_order": {"agree": 1, "disagree": 0}}, "HSE06-D3(BJ) against r²SCAN+rVV10": {"on_each_member's_sign": {"agree": 2, "disagree": 0}, "on_each_pair's_order": {"agree": 1, "disagree": 0}, "mean_difference": 0.005, "mean_absolute_difference_as_percent_of_the_mean_size": 0.8, "mean_absolute_difference_in_changes_between_members_as_percent_of_their_mean_size": 4.3}, "rev-vdW-DF2 against r²SCAN+rVV10": {"on_each_member's_sign": {"agree": 2, "disagree": 0}, "on_each_pair's_order": {"agree": 1, "disagree": 0}, "mean_difference": -0.455, "mean_absolute_difference_as_percent_of_the_mean_size": 23.5, "mean_absolute_difference_in_changes_between_members_as_percent_of_their_mean_size": 4.3}, "RPBE against r²SCAN+rVV10": {"on_each_member's_sign": {"agree": 2, "disagree": 0}, "on_each_pair's_order": {"agree": 1, "disagree": 0}, "mean_difference": -0.645, "mean_absolute_difference_as_percent_of_the_mean_size": 33.2, "mean_absolute_difference_in_changes_between_members_as_percent_of_their_mean_size": 18.6}}}]}